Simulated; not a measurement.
{"formula": "Zn2Ti3O8", "space_group": "P4_332", "property": "point defect", "of": {"defect": "O vacancy", "site": ["O", "24e", 0.1071, 0.1397, 0.3911]}, "method": {"name": "DD-RSH-CAM supercell at one k-point, with the atoms held where r²SCAN left them after a search in PBEsol, and corrected for its size", "program": "Our DFT code for the hybrid's energies, with VASP 6.6.1 for the search and the defect's orbitals, our DFT code for the band gap and the permittivities, and pydefect 0.10.1 for the correction", "known_error": "Seven anion vacancies' levels were 0.2 eV from measured ones on average. Those checks against measurement, and any on this hybrid's levels in the notes, took its energies from VASP, and weren't repeated with our DFT code's, which are used here."}, "notes": ["Charges from +2 to 0 were calculated, in a supercell of 104 atoms whose images lie 11.8 Å apart. There, at one mean-value k-point, away from Γ, VASP relaxed seven defect structures with PBEsol, and then, with r²SCAN, the best at each charge that the defect held. A relaxation stops, often at its first step in the second functional, once it is predicted to gain under 4 meV more in the first or 8 meV in the second, and that gain is counted. One that runs out of steps may have up to 50 meV left. The size correction (after Kumagai and Oba) uses a static permittivity of 23. Of two sites it is on the one that is lowest at a charge of +2, by 0.11 eV in PBEsol. Its other charges were started only there, and on another site its levels may differ.", "The remaining notes are on the crystal's structure and ground state.", "In a wide-gap oxide of Ti, V, Nb, Ta, Mo or W, the gap in r²SCAN is typically 0 to 15% below the measured edge of absorption, by our tests."], "caution": "Some of these results are doubtful; see the notes after them.", "structure": {"cell": {"a": 8.375}, "sites": [["Zn", "8c", 0.2565, 0.2565, 0.2565], ["Ti", "12d", 0.125, 0.3628, 0.8872], ["O", "8c", 0.3916, 0.3916, 0.3916], ["O", "24e", 0.1071, 0.1397, 0.3911]], "relaxed_in": "r²SCAN", "starting_structure": "a calculated one from the Open Quantum Materials Database"}, "values": {"host_band_gap_eV": 5.8, "stable_charges": [2, 0], "further_charges_may_be_stable": true, "transition_levels": [{"charges": "+2/0", "above_valence_band_eV": 4.53, "below_conduction_band_eV": 1.27}]}, "ground_state": {"method": "r²SCAN", "program": "our DFT code", "energy_above_hull_meV_per_atom": 0, "magnetic_order": "none"}, "notes_on_the_results": {"notes": ["VASP then ran DD-RSH-CAM on four of the defect's structures and on the perfect cell, with the atoms held. Those are the states that were stable in r²SCAN or might become so, and the hybrid hasn't tested any other charge. The valence-band top is the perfect cell's highest level, moved by r²SCAN's step from its k-point to the true top, and the gap of 5.8 eV is DD-RSH-CAM's by our DFT code. DD-RSH-CAM's share of exact exchange falls from 100% at short range to 20% at long range, which is the inverse of the crystal's electronic permittivity, and is half way between at 0.3 Å. Where a band edge is made of d levels whose shell isn't full, DD-RSH-CAM's gap can be far too wide: by 1 to 3 eV in the monoxides from MnO to NiO (Liu et al., 2020, J. Phys.: Condens. Matter 32, 015502). In our tests it is 0.7 eV too wide in TiO₂, whose shell is empty, and in LiCoO₂, whose cobalt has no moment, it is 6.5 eV where HSE06 gives 4.2. Our DFT code then ran each of VASP's DD-RSH-CAM supercells again, with its own PAW files, starting from VASP's spins, and sought no other spin. The hybrid's energies and forces, the potentials for its size corrections and the perfect cell's levels are all our DFT code's. VASP's runs give only the shapes and heights of the defect's orbitals, which decide whether a state counts, and the atoms' shares of the spin.", "As the Fermi level rises through the gap, the defect's charge goes from +2 to 0. (+2/0) lies 4.53 eV above the valence-band top and 1.27 eV below the conduction-band bottom. It takes more than one electron at once, but there the charge +1 lies 0.09 eV higher, so near that a negative U isn't shown. No negative state was found to be stable in the gap.", "Counting from the valence-band top, the study from r²SCAN's energies, in HSE06's gap of 4.4 eV, has (+2/0) at 3.46 eV. That puts (+2/0) 0.95 eV below HSE06's conduction-band bottom.", "At a charge of +2, its 2 nearest Ti (at first 1.86 to 1.99 Å away) move about 0.35 Å outwards, and its nearest Zn (at first 1.95 Å away) moves about 0.6 Å outwards. At a charge of 0, its 2 nearest Ti (at first 1.86 to 1.99 Å away) move about 0.1 Å outwards, and its nearest Zn (at first 1.95 Å away) moves about 0.5 Å inwards.", "At a charge of +1, DD-RSH-CAM leaves a force of 1.9 eV/Å, net of any in the perfect cell, on an atom of a localised state that misses being stable by 0.09 eV, so that state might gain up to some tenths of an eV by relaxing.", "No run was made at a negative charge, since the search stops where PBEsol shows no level of the defect's own for more electrons, so such a state isn't ruled out.", "The remaining notes are on the crystal's structure and ground state.", "Learned potentials relaxed some other structures of this formula and put them higher, and DFT didn't calculate them, so one may still be lower."]}, "run_times": {"this_property": ["Our DFT code, r²SCAN DFPT permittivity and Born charges with their ground state (52 atoms, 3×3×3 k-mesh, further k-points of its own for the field's response): 40 s on 16 vCPUs (AMD EPYC).", "Our DFT code, RPA@r²SCAN dielectric matrix at one q-point with its ground state (52 atoms, 1 k-point, 2,451 empty bands, 100 eV screening cutoff): 3.8 min on 16 vCPUs (Intel Xeon).", "Our DFT code, DD-RSH-CAM single point (52 atoms, 3×3×3 k-mesh): 4.3 min on 16 vCPUs (AMD EPYC).", "Our DFT code, DD-RSH-CAM's screened stand-in single point with band energies (52 atoms, 3×3×3 k-mesh, bands at 1 k-point): 5.2 min on 32 vCPUs (Intel Xeon).", "Our DFT code, r²SCAN single point (52 atoms, 3×3×3 k-mesh): 46 s on 4 vCPUs (Intel Xeon Platinum 8259CL).", "Our DFT code, HSE06 single point with band energies (52 atoms, 3×3×3 k-mesh, bands at 1 k-point): 3.3 min on 32 vCPUs (AMD EPYC).", "Our DFT code, r²SCAN single point with band energies (52 atoms, 32 k-points, bands at 4 k-points): 13 s on 16 vCPUs (AMD EPYC).", "Our DFT code, r²SCAN DFPT Γ-point phonons, permittivity and Born charges with their ground state (52 atoms, 3×3×3 k-mesh, further k-points of its own for the field's response): 6.8 min on 4 vCPUs (AMD EPYC 9R45).", "pydefect, finite-size charge corrections, 17 runs: 1 to 3 s each on 4 vCPUs, summing to 39 s.", "Our DFT code, DD-RSH-CAM single point of a supercell, 5 runs (1 k-point): from 12 min to 71 min (both of those: 103 atoms, spin-polarised) on 4 vCPUs (Intel Xeon), summing to 2.4 h.", "Its runs, timed or not, include those on the perfect crystal, and the semilocal search for the defect's structures."]}}